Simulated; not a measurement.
{"formula": "C11H16Cl2N2O2Zn", "space_group": "P-1", "property": "spin–orbit splittings at the band edges", "method": {"name": "r²SCAN with spin–orbit coupling", "program": "dft", "known_error": "In our tests on 11 semiconductors with no atom heavier than tellurium, r²SCAN's split-off energies were typically 5% under the measured ones (in Carrier and Wei, arXiv:cond-mat/0403409), while its gaps are usually too narrow, and its spin splittings have had only one test against measurement (Sakano et al., arXiv:1205.3005)."}, "notes": ["The bands, and so the gap, were made self-consistent with spin–orbit coupling, with no atom moved.", "The crystal has an inversion, which with time reversal keeps every level twofold, so no band's spins are split.", "Coordinates of k are in the reciprocal axes of the conventional cell.", "The remaining notes are on the crystal's structure and ground state.", "In a crystal of molecules, the gap in r²SCAN+rVV10 was typically 35 to 45% narrower than by G₀W₀ in our tests."], "structure": {"cell": {"a": 7.26, "b": 8.237, "c": 11.378, "alpha": 89.73, "beta": 93.17, "gamma": 108.71}, "sites": [["N", "2i", 0.1431, 0.3345, 0.3088], ["N", "2i", 0.1968, 0.7146, 0.8696], ["H", "2i", 0.0687, 0.8514, 0.6047], ["H", "2i", 0.031, 0.1247, 0.6038], ["H", "2i", 0.0631, 0.6358, 0.8943], ["H", "2i", 0.127, 0.6621, 0.634], ["H", "2i", 0.1036, 0.7033, 0.1467], ["H", "2i", 0.1089, 0.9257, 0.8202], ["H", "2i", 0.1194, 0.3787, 0.7305], ["H", "2i", 0.1422, 0.5277, 0.4206], ["H", "2i", 0.2712, 0.6395, 0.8321], ["H", "2i", 0.2558, 0.8979, 0.0055], ["H", "2i", 0.2862, 0.0582, 0.4884], ["H", "2i", 0.3233, 0.9161, 0.7573], ["H", "2i", 0.361, 0.5676, 0.0364], ["H", "2i", 0.4328, 0.7407, 0.139], ["H", "2i", 0.3753, 0.7537, 0.4867], ["H", "2i", 0.4641, 0.8662, 0.9461], ["Zn", "2i", 0.2832, 0.2325, 0.2004], ["C", "2i", 0.0607, 0.7521, 0.6703], ["C", "2i", 0.1763, 0.8405, 0.7796], ["C", "2i", 0.1816, 0.2075, 0.6095], ["C", "2i", 0.2301, 0.3513, 0.6813], ["C", "2i", 0.2301, 0.4763, 0.3651], ["C", "2i", 0.3181, 0.8022, 0.9751], ["C", "2i", 0.3226, 0.6754, 0.0704], ["C", "2i", 0.3231, 0.1681, 0.5474], ["C", "2i", 0.4231, 0.4639, 0.696], ["C", "2i", 0.4317, 0.5771, 0.3667], ["C", "2i", 0.5126, 0.2752, 0.5604], ["O", "2i", 0.1355, 0.6059, 0.117], ["O", "2i", 0.4595, 0.5981, 0.7654], ["Cl", "2i", 0.1944, 0.227, 0.0089], ["Cl", "2i", 0.2802, 0.9707, 0.2588]], "relaxed_in": "r²SCAN+rVV10", "starting_structure": "a measured one from the Crystallography Open Database"}, "values": {"r²SCAN_gap_without_the_coupling_eV": 2.74, "r²SCAN_gap_with_the_coupling_eV": 2.74, "valence_top_at": "zone-boundary point k = (0.5, 0, −0.5)", "conduction_bottom_at": "zone-boundary point k = (0, 0.5, −0.5)", "valence_spin_splitting_meV": 0, "valence_spin_splitting_coefficient_α_eV_Å": 0, "conduction_spin_splitting_meV": 0, "conduction_spin_splitting_coefficient_α_eV_Å": 0}, "ground_state": {"method": "r²SCAN+rVV10", "program": "dft", "energy_above_hull_meV_per_atom": 166, "magnetic_order": "none"}, "notes_on_the_results": {"notes": ["Without the coupling, neither edge is a threefold level that lies clear of the other bands, so no split-off energy is given.", "The remaining notes are on the crystal's structure and ground state.", "Its volume ends 6% smaller than in the measured structure from which it began. The calculation leaves out thermal and zero-point expansion."]}, "run_times": {"this_property": ["r²SCAN single point, 2 runs (68 atoms): 6 s (18 k-points) and 43 s (75 k-points) on 16 vCPUs.", "r²SCAN single point with band energies, 3 runs (68 atoms, 18 k-points): from 10 s (bands at 30 k-points) to 18 s (bands at 96 k-points) on 16 vCPUs (AMD EPYC), summing to 40 s.", "r²SCAN+SOC single point with band energies (68 atoms, 18 k-points, with a search for the band edges over many further k-points): 41 s on 16 vCPUs (Intel Xeon).", "Together these used 35 vCPU-minutes."]}}